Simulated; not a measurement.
{"formula": "Cs3Pb2PaO6", "space_group": "P-3m1", "property": "band gap", "method": {"name": "HSE06, without phonons or spin–orbit coupling, but for the values that name the coupling", "program": "dft", "known_error": "In our three tests on gaps that end in an empty f level, HSE06 without spin–orbit coupling lay 0 to 1.1 eV above the measured optical gap."}, "notes": ["The change that spin–orbit coupling makes to the gap is from HSE06 made self-consistent with it.", "The remaining notes are on the crystal's structure and ground state.", "Few compounds of Pa have been made, so a missing competing phase is likelier than usual."], "structure": {"cell": {"a": 6.372, "c": 7.892}, "sites": [["Cs", "1a", 0, 0, 0], ["Cs", "2d", "1/3", "2/3", 0.3365], ["Pb", "2d", "1/3", "2/3", 0.7992], ["Pa", "1b", 0, 0, 0.5], ["O", "6i", 0.1622, 0.8378, 0.6598]], "relaxed_in": "r²SCAN", "starting_structure": "a calculated one from the Alexandria database"}, "values": {"band_gap_eV": 3.69, "gap_type": "indirect, but nearly direct", "valence_top_at": "L", "conduction_bottom_at": "H", "least_direct_gap_eV": 3.72, "least_direct_gap_at": "L", "band_gap_with_spin_orbit_eV": 3.63, "least_direct_gap_with_spin_orbit_eV": 3.65}, "ground_state": {"method": "r²SCAN", "program": "dft", "energy_above_hull_meV_per_atom": 0, "band_gap_eV": 3.04, "band_gap_with_spin_orbit_eV": 2.92, "magnetic_order": "none"}, "run_times": {"this_property": ["HSE06 single point with band energies, 2 runs (12 atoms, 18 k-points, bands at 2 k-points): 45 to 51 s each on 16 vCPUs (Intel Xeon).", "HSE06+SOC single point with band energies (12 atoms, 18 k-points, bands at 2 k-points): 2.5 min on 16 vCPUs (AMD EPYC).", "Together these used 65 vCPU-minutes."]}}